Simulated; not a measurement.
{"formula": "Sc6Bi2Sb3Te", "space_group": "C2/m", "property": "electric field gradients and quadrupole couplings", "method": {"name": "r²SCAN+rVV10", "program": "dft", "known_error": "In our tests on 74 crystals, 83 quadrupole couplings of various elements lay typically 10% from the measured ones, and within 25% four times in five, though small ones can be far off."}, "notes": ["The gradients are for atoms at rest. Vzz is the tensor's principal value of largest size. A coupling is the size of eQVzz/h, for the isotope's tabulated quadrupole moment Q (Stone, IAEA, INDC(NDS)-0833, 2021, and for Bi arXiv:2503.19488). A site's number counts its element's sites in the structure's order. The gradients are calculated with harder PAW data than usual, which can change the gradients at elements other than Bi by about a tenth.", "Spin–orbit coupling is left out, which can move the gradients at and beside Bi, Sb and Te. In our tests it moved some heavy elements' by next to nothing, and Bi's in Bi₂Se₃ by over half."], "caution": "Some of these results are doubtful; see the notes after them.", "structure": {"cell": {"a": 18.188, "b": 4.172, "c": 8.345, "beta": 103.26}, "sites": [["Sc", "4i", 0.1652, 0, 0.0871], ["Sc", "4i", 0.1689, 0, 0.5799], ["Sc", "4i", 0.4984, 0, 0.7566], ["Bi", "4i", 0.3337, 0, 0.1675], ["Sb", "2a", 0, 0, 0], ["Sb", "4i", 0.3339, 0, 0.6663], ["Te", "2c", 0, 0, 0.5]], "relaxed_in": "r²SCAN+rVV10", "starting_structure": "a calculated one from the Alexandria database"}, "values": {"sites": {"Sc1": {"Vzz_1e21_V_per_m2": 0.1, "asymmetry": 0.45, "isotope": "45Sc", "quadrupole_coupling_size_MHz": 0.54, "highest_NQR_line_MHz": 0.113}, "Sc2": {"Vzz_1e21_V_per_m2": 1.14, "asymmetry": 0.06, "isotope": "45Sc", "quadrupole_coupling_size_MHz": 6.08, "highest_NQR_line_MHz": 1.3}, "Sc3": {"Vzz_1e21_V_per_m2": -1.07, "asymmetry": 0.12, "isotope": "45Sc", "quadrupole_coupling_size_MHz": 5.68, "highest_NQR_line_MHz": 1.22}, "Bi": {"Vzz_1e21_V_per_m2": 0.68, "asymmetry": 0.54, "Vzz_axis": "towards a neighbouring Sc", "isotope": "209Bi", "quadrupole_coupling_size_MHz": 6.95, "highest_NQR_line_MHz": 1.13}, "Sb1": {"Vzz_1e21_V_per_m2": null}, "Sb2": {"Vzz_1e21_V_per_m2": null}, "Te": {"Vzz_1e21_V_per_m2": -1.19, "asymmetry": 0.23}}}, "ground_state": {"method": "r²SCAN+rVV10", "program": "dft", "energy_above_hull_meV_per_atom": 7, "magnetic_order": "none"}, "notes_on_the_results": {"notes": ["In 10²¹ V/m², Vzz comes out as +0.51 (asymmetry 0.23) at Sb1 and −0.17 (asymmetry 0.84) at Sb2. That isn't given as a value, since it changes much with the k-points.", "At Bi, a coarser mesh of k-points changes the gradient by 21%.", "By Löwdin's projections, Bi's p orbital along the axis of Vzz holds 1.35 electrons, and the two across it 1.35 each on average. These counts move charge from anions to cations, so they compare only between sites with like neighbours, and to about 0.03 electron. In our tests an imbalance of under 0.2 electron followed the gradient poorly.", "At Sc1, Sc2, Sc3 and Te, a coarser mesh of k-points may change the gradient by up to a quarter, or by 0.04 × 10²¹ V/m² where it is small.", "Where the asymmetry is near 1, Vzz's sign and axis say little."]}, "run_times": {"this_property": ["r²SCAN+rVV10 single point with electric field gradients, 2 runs (12 atoms, 800 eV cutoff): 43 s (288 k-points) and 1.7 min (648 k-points) on 16 vCPUs (AMD EPYC).", "r²SCAN+rVV10 single point (12 atoms, 288 k-points): 25 s on 16 vCPUs (AMD EPYC).", "Together these used 45 vCPU-minutes."]}}